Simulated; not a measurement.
{"formula": "BaCdPuO5", "space_group": "C2/c", "property": "magnetic ground state among collinear orders", "method": {"name": "r²SCAN", "program": "dft", "known_error": "On compounds of Ce, Yb and the actinides in our tests, it told rightly whether a magnet has a net moment or is an antiferromagnet in 29 of 41, and gave moments to 30 of 43 that have no magnetic order."}, "notes": ["The moments are spins alone, and a site's is that within a sphere whose radius is about 0.4 of its atom's shortest bond.", "A label such as O1 counts that element's sites, in the structure's order.", "The values with spin–orbit coupling rest on a further run, with no atom moved and the spins started along c. All the others leave it out. A small change in an actinide's spin doesn't show that the coupling matters little.", "A partly filled 5f shell has several states in r²SCAN, and a calculation can end in one that is up to 0.1 eV per atom above the lowest, with another gap and another ranking of the magnetic orders.", "The moments on plutonium are the spins alone, without the orbital moment, which opposes the spin and is usually as large or larger. The real moments on plutonium, and their order, may be quite different, or they may vanish.", "r²SCAN puts the filled 5f levels of plutonium too high and the empty ones too low, so the real gap may be much wider than r²SCAN's, as it was by 1.5 to 2 eV in our tests of three dioxides.", "With spin–orbit coupling a gap in r²SCAN is usually too narrow, so it needn't be nearer the real one than the gap without."], "caution": "Some of these results are doubtful; see the notes after them.", "values": {"magnetic_order": "antiferromagnetic", "kind_of_order_is_decided_in_this_method": true, "net_moment_μB_per_formula_unit": 0.0, "site_moments_μB": {"Pu": [1.97, -1.97], "O1": [0.06, -0.06], "O2": [0.1, -0.1], "O3": [0.06, -0.06]}, "with_spin_orbit": {"sizes_of_spin_moments_μB": {"Pu": 1.82}}, "without_it_on_the_same_k_points": {"sizes_of_spin_moments_μB": {"Pu": 1.97}}, "list_of_orders": [{"order": "the ground state's order (spins opposed in none of the Pu–Pu pairs at 4.15 Å and half at 6.33 Å)", "energy_meV_per_magnetic_atom": -1.7}, {"order": "parallel spins", "energy_meV_per_magnetic_atom": 0}, {"order": "spins opposed in none of the Pu–Pu pairs at 4.15 Å and all at 6.33 Å", "energy_meV_per_magnetic_atom": 0.5}, {"order": "spins opposed in half of the Pu–Pu pairs at 4.15 Å and 3/4 at 6.33 Å", "energy_meV_per_magnetic_atom": 6.9}, {"order": "spins opposed in all of the Pu–Pu pairs at 4.15 Å and none at 6.33 Å", "energy_meV_per_magnetic_atom": 14.0}]}, "structure": {"cell": {"a": 7.645, "b": 10.089, "c": 8.218, "beta": 116.98}, "sites": [["Ba", "4e", 0, 0.0685, 0.25], ["Cd", "4e", 0, 0.455, 0.25], ["Pu", "4c", 0.25, 0.25, 0], ["O", "4e", 0, 0.7997, 0.25], ["O", "8f", 0.0754, 0.297, 0.1053], ["O", "8f", 0.2326, 0.0519, 0.0757]], "relaxed_in": "r²SCAN", "starting_structure": "a calculated one from the Alexandria database"}, "ground_state": {"method": "r²SCAN", "program": "dft", "energy_above_hull_meV_per_atom": 95}, "notes_on_the_results": {"notes": ["By their coarse meshes of k-points, the list's energies can be several meV off.", "Spins are parallel out to 4.15 Å, and opposed in half of the Pu–Pu pairs at 6.33 Å and in half at 6.51 Å. The spins form alternating (1 1 −1) layers, 5.6 Å apart. The pairs that O bridges at over 140° are Pu–O–Pu at 4.15 Å (153°), all parallel.", "This is the lowest state found from ten collinear starts. The list's distances and energies, per Pu, are from rougher runs with fewer k-points, on the structure relaxed from parallel spins. With the full k-points, and relaxed only where that promised a gain, this state lies 1.8 meV per Pu below parallel spins. Relaxing this order promised next to no gain, so its structure is the one to which the parallel start relaxed. The list leaves out further states, from +7.3 up.", "The ground state's band edges weren't searched for again with spin–orbit coupling, so its gap with that may be too wide."]}}